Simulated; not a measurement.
{"formula": "FeRhTeO6", "space_group": "P4_2nm", "property": "Bader charges", "method": {"name": "r²SCAN+U (U = 2.5 eV on Fe), with Bader's analysis of the density", "program": "our DFT code", "known_error": "In our tests on over 100 crystals, our DFT code's and VASP's mean charges of an element differed by 0.01 e in the median, and by about 0.3 e at most, in perchlorates, where our DFT code's match a calculation with all the electrons."}, "notes": ["A Bader charge is not an oxidation state: in a salt it's usually smaller, and in an alloy it also counts how the atoms share the space.", "Our own script averages the atoms' charges, and gives any maximum of the density on a bond between two like atoms of a non-metal or metalloid to those atoms.", "The values leave out spin–orbit coupling.", "The remaining notes are on the crystal's structure and ground state.", "In our tests on oxides, the gap in r²SCAN with a U missed measured ones by 0.5 eV on average, and was about as often too wide as too narrow.", "r²SCAN+U can choose the wrong magnetic order, or give one to a crystal that really has none."], "values": {"mean_charges_e": {"Fe": 1.99, "Rh": 1.5, "Te": 3.38, "O": -1.15}, "mean_basin_volumes_Å3": {"Fe": 7.5, "Rh": 11.7, "Te": 8.8, "O": 11.6}}, "structure": {"cell": {"a": 4.616, "c": 9.185}, "sites": [["Fe", "2a", 0, 0, 0], ["Rh", "2a", 0, 0, 0.33], ["Te", "2a", 0, 0, 0.6652], ["O", "4c", 0.1901, 0.1901, 0.8272], ["O", "4c", 0.1917, 0.1917, 0.503], ["O", "4c", 0.2019, 0.2019, 0.1613]], "relaxed_in": "r²SCAN+U (U = 2.5 eV on Fe)", "starting_structure": "a calculated one from the Alexandria database"}, "ground_state": {"method": "r²SCAN+U", "program": "our DFT code", "energy_above_hull_meV_per_atom": 0, "magnetic_order": "antiferromagnetic"}, "run_times": {"this_property": ["Our DFT code, r²SCAN+U single point with Bader charges (36 atoms, 96 k-points, spin-polarised): 80 s on 16 vCPUs (AMD EPYC)."]}}